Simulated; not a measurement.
{"step": "As–H + H in a bond of the channel → bare As + H₂, in a cell of charge +1", "site": "a dangling bond on As, backed by one As, one Ga and one In", "place": "1.4 Å into the In₀.₅Ga₀.₅As from interface 2, the lower As-terminated (001) face of In₀.₅Ga₀.₅As under Al₂O₃", "stack": "Al₂O₃ on As-terminated In₀.₅Ga₀.₅As(001)", "series": ["H that takes the H off one passivated site (at H108, a dangling bond on As, backed by one As, one Ga and one In) in a stack of Al₂O₃ on As-terminated In₀.₅Ga₀.₅As(001), by that H", "the step X–H + H in a bond of the channel → bare X + H₂, in a cell of charge +1 (X is the site's own atom), at the dangling bonds in a stack of Al₂O₃ on As-terminated In₀.₅Ga₀.₅As(001)"], "model": "The clean cell has 247 atoms and is 11.8 × 11.7 Å in the plane. It repeats 20 Å of In₀.₅Ga₀.₅As and 12 Å of amorphous Al₂O₃, with no vacuum. The cell is a periodic stack of 20 Å of In₀.₅Ga₀.₅As(001), at its own r²SCAN lattice in the plane, and 12 Å of amorphous Al₂O₃, of about 3.2 g/cm³. The alloy is ordered, with In and Ga in alternate planes that are normal to the interface. The channel's two faces have 13 As–Al and 4 As–H bonds, and 4 As–As between their own atoms. The film has just enough oxygen to close every shell. The learned potentials NEP89 and PET-MAD melted the film and cooled it over about 110 ps, with restraints that kept the faces' chosen bonds, the layers and a small dipole, and kept it from crystallising. It was chosen from several such quenches for a clean gap and a weak field in the channel, in r²SCAN. r²SCAN made and undid 12 defects in it, to let it settle, and relaxed its atoms and its period. A real interface has many local structures, and this is only one model. Its faces' As was allowed to bond to the film's metal but not to O, which sets a large dipole. Seven As atoms there are threefold. In HSE06 the film's bands, and probably its defects' levels with them, lie 1.7 eV lower against the channel than on a cation-terminated (001) face, and the barrier for electrons is 1.1 eV in place of 2.8. Measured barriers are nearer the latter.", "method": "Plane-wave PAW DFT in our DFT code, with waves that fade out about a cutoff of 510 eV and end at 561, the one k-point (¼, ¼, ¼) and 0.01 eV of Gaussian smearing. A model of springs sketched routes for this step, with its possible partners and the sides from which they meet. PET-MAD and another learned potential followed those, and proposed 7 routes. The meta-GGA r²SCAN took a single point at each one's top, and relaxed the ends of each, with all atoms free in a fixed lattice. It ran a climbing-image nudged elastic band of five inner images on 3 of them, and the one with about the lowest top is given, with a preference for the named bonds and for low ends. The screened hybrid HSE06 then relaxed that route's ends and band again. The values in the double range-separated hybrid HISS are single points on HSE06's structures. A charge's periodic images are removed by this study's own solution of Komsa and Pasquarello's model for layered dielectrics. A band edge is the bulk's in the same functional, lined up by the potential in its layer. Every functional's start, top and end were solved with a search for lower electronic states. This is one step at one site of one model, and another mechanism can be lower. The energies have no vibrations, tunnelling or temperature.", "known_errors": "Against 10 measured activation energies of H₂'s reaction with dangling bonds and of the H's loss, with zero-point terms, HSE06 was 0.35 eV off on average (16% of their size). That missed our marks, but beat predicting no change between like cases. The others' mean misses were: HISS 0.36 eV (17%), r²SCAN 0.39 eV (18%). At the Si and Ge of a channel, its barriers counted from H₂ in the gas were on average 0.33 eV too low (21%), and its energies to free an H atom 0.48 eV too high (18%). Some of the measured barriers count from H₂ dissolved in the oxide, which could move that first error by 0.1 eV (6%) either way. Those are all in Si, SiGe, SiC or SiO₂, and no other material's, passivant's or step's energy was checked. This stack's HSE06 barrier for holes from In₀.₅Ga₀.₅As into amorphous Al₂O₃, as a mean over its interfaces, is 1.17 eV (44%) over one laboratory's measurement. This stack's HSE06 barrier for electrons from the valence edge of In₀.₅Ga₀.₅As into amorphous Al₂O₃, as a mean over its interfaces, is 1.76 eV (52%) under the median of 2 laboratories' measurements. In 162 cases drawn at random, a wider search from another seed found a top over 0.1 eV lower in r²SCAN for 11, by up to 1.05 eV (65% of its barrier). In 124 cases, VASP's r²SCAN barrier on the same structures differed by 0.01 eV on average (0.9%). A site alone was relaxed once from the clean stack's structure, with no search for lower forms. ", "notes": ["In HSE06 and r²SCAN the step between the relaxed ends differs from its name, as As4–As20 also forms.", "In HSE06 and r²SCAN H249 starts on As7 alone, and not midway in a bond.", "In HSE06 the program warned that an end may lie above its minimum, which would make the barrier from it too low.", "In HSE06 the path passes a well of at least 0.25 eV, so it is more than one step, and only one of its tops was climbed.", "In HSE06 the path dips at least 0.25 eV under its end on that side of the top, so the barrier from that dip is higher.", "In r²SCAN the path passes a well of at least 0.42 eV, so it is more than one step, and only one of its tops was climbed.", "In r²SCAN another route's start, with the reactants placed otherwise, lies 0.15 eV under this one's, so the barrier from there is that much higher.", "In r²SCAN another route's end, with the products placed otherwise, lies 0.45 eV under this one's, so the barrier from there is that much higher."], "conventions": "The reaction energy is the end's less the start's. Each is this route's own local minimum, with the reactants or the products side by side, and their lowest form can lie well under it. Atoms keep their numbers in the clean stack, but for added ones and the site's own H, which follow those, and z runs across the layers. Each near atom is given in one periodic image, so a bond may cross the cell's edge. An IAO charge is an atom's charge in our DFT code's intrinsic atomic orbitals. This thin cell's gap is wider than the bulk's, so it can hold a carrier on atoms that it would leave in a thick layer.", "bonds_in_HSE06": {"broken": ["As7–H249", "As8–H248", "In15–As20", "As20–In31"], "formed": ["As4–As20", "As7–Ga16", "Al118–O183", "O167–Al173", "H248–H249"]}, "barrier_eV": {"HSE06": 1.74, "HISS": 2.03, "r²SCAN": 1.56}, "reverse_barrier_eV": {"HSE06": 1.08, "HISS": 1.2, "r²SCAN": 0.91}, "reaction_energy_eV": {"HSE06": 0.66, "HISS": 0.83, "r²SCAN": 0.65}, "eV over the neutral dangling bond alone, H₂ in the gas and a hole at the valence edge of In₀.₅Ga₀.₅As": {"start": {"HSE06": -0.49, "HISS": -0.72, "r²SCAN": -0.24}, "top": {"HSE06": 1.24, "HISS": 1.3, "r²SCAN": 1.31}, "end": {"HSE06": 0.17, "HISS": 0.11, "r²SCAN": 0.4}}, "agreement_of_the_functionals": {"spread_of_the_barrier": "0.47 eV, or 27% of HSE06's barrier", "all_give_the_reaction_energy_one_sign": true}, "paths": {"HSE06": {"distance_along_it_angstrom": [0.0, 2.94, 5.53, 6.9, 9.96, 12.55, 17.62], "uncorrected_energy_eV": [0.0, 0.56, 1.19, 1.74, 1.46, 0.43, 0.67], "lengths_angstrom": {"As4–As20": [3.44, 3.43, 3.39, 3.44, 3.41, 2.54, 2.51], "As7–Ga16": [3.73, 3.76, 4.09, 4.26, 3.98, 2.63, 2.64], "As7–H249": [1.52, 1.52, 1.52, 1.94, 3.16, 2.9, 3.37], "As8–H248": [1.5, 1.54, 3.6, 3.56, 4.52, 5.24, 4.65], "In15–As20": [2.73, 2.72, 2.74, 2.71, 2.75, 3.07, 3.15], "Ga16–H249": [2.25, 2.27, 2.57, 2.54, 2.73, 2.93, 3.12], "As20–In31": [2.61, 2.61, 2.6, 2.61, 2.61, 3.38, 3.77], "Al118–O183": [2.55, 2.05, 2.07, 2.05, 2.02, 1.99, 1.98], "O167–Al173": [2.63, 2.15, 2.1, 2.06, 2.05, 2.02, 2.01], "H248–H249": [3.86, 2.67, 1.54, 0.83, 0.75, 0.75, 0.76]}}, "r²SCAN": {"distance_along_it_angstrom": [0.0, 2.78, 5.03, 8.03, 10.83, 12.74, 16.21], "uncorrected_energy_eV": [0.0, 0.54, 0.73, 0.32, 1.57, 1.33, 0.66], "lengths_angstrom": {"As4–As20": [3.46, 3.43, 3.47, 3.4, 3.44, 3.49, 2.53], "As7–Ga16": [3.71, 3.8, 3.75, 4.24, 4.25, 4.46, 2.65], "As7–H249": [1.53, 1.52, 1.53, 1.51, 1.9, 3.29, 3.35], "As8–H248": [1.5, 1.55, 3.15, 4.57, 3.67, 3.92, 4.62], "In15–As20": [2.73, 2.74, 2.73, 2.77, 2.74, 2.69, 3.21], "Ga16–H249": [2.22, 2.35, 2.26, 3.07, 2.53, 2.51, 3.11], "As20–In31": [2.61, 2.61, 2.61, 2.6, 2.61, 2.62, 3.63], "Al118–O183": [2.57, 2.03, 2.59, 2.54, 2.07, 2.04, 2.01], "O167–Al173": [2.62, 2.08, 2.49, 2.61, 2.05, 1.96, 2.04], "H248–H249": [3.86, 2.67, 2.33, 2.02, 0.84, 0.76, 0.75]}}}, "hydrogen's_vibrations_in_r²SCAN": {"moving_atoms_with_all_others_held": ["H248", "H249"], "harmonic_modes_per_cm": {"start": [506, 511, 535, 653, 2012, 2243], "top": [29, 334, 585, 697, 954, 2730], "end": [277, 332, 430, 525, 711, 4123]}, "note": "The top's unstable mode needs atoms that are held here, so it isn't among these, and the top's zero-point term keeps a mode too many.", "zero_point_energy_to_add_eV": {"barrier": {"H": -0.07, "D": -0.05}, "reverse_barrier": {"H": -0.066, "D": -0.047}, "reaction_energy": {"H": -0.004, "D": -0.003}}}, "rates": {"about": "Estimates as (kT/h) exp(−barrier/kT), with any zero-point term above, and with no entropy or tunnelling. They are for atoms that already lie as at that end, so the supply of a reactant isn't in them. A barrier under 0.15 eV has none, nor has a path with no top between its ends, or an end that is held or that lies over a dip. The isotope ratio is from the harmonic partition functions of the modes above. An error of 0.1 eV is a factor of 18 at 125 °C, and of 6 at 400 °C.", "forward at 125 °C": {"log10_per_second": {"HSE06": -8.2, "HISS": -11.9, "r²SCAN": -5.9}, "spread_in_decades": 6.0, "rate_over_that_with_D_for_every_moving_H": 1.4}, "forward at 400 °C": {"log10_per_second": {"HSE06": 0.6, "HISS": -1.5, "r²SCAN": 2.0}, "spread_in_decades": 3.5, "rate_over_that_with_D_for_every_moving_H": 1.1}, "reverse at 125 °C": {"log10_per_second": {"r²SCAN": 2.2}, "rate_over_that_with_D_for_every_moving_H": 1.8}, "reverse at 400 °C": {"log10_per_second": {"r²SCAN": 6.8}, "rate_over_that_with_D_for_every_moving_H": 1.4}}, "electrons_in_HSE06": {"gap of In₀.₅Ga₀.₅As, eV": 0.52, "start": {"iao_charges": {"H248": 0.01, "H249": -0.02, "As8": 0.11, "As7": -0.04, "Ga16": 0.18}, "localised orbitals over the valence edge of In₀.₅Ga₀.₅As": [{"eV": 1.77, "spin": "both", "filling": 0.0, "largest_shares": {"Ga16": 0.12, "As7": 0.06, "H249": 0.05, "In15": 0.03}}]}, "top": {"iao_charges": {"H248": 0.05, "H249": 0.0, "As8": -0.03, "As7": -0.07, "Ga16": 0.19}, "localised orbitals over the valence edge of In₀.₅Ga₀.₅As": [{"eV": 0.32, "spin": "both", "filling": 0.0, "largest_shares": {"As7": 0.26, "As8": 0.15, "As24": 0.08, "H249": 0.06}}]}, "end": {"iao_charges": {"H248": 0.01, "H249": 0.02, "As8": -0.13, "As7": -0.16, "Ga16": 0.08}}}, "ends_in_HSE06": {"start": [{"atom": "H248", "bonds_angstrom": {"As8": 1.5}}, {"atom": "H249", "bonds_angstrom": {"As7": 1.523}}, {"atom": "As8", "bonds_angstrom": {"H248": 1.5, "As7": 2.447, "Ga14": 2.534, "In11": 2.689}, "bond_angles_degrees": [96.9, 103.6, 107.0, 110.9, 114.8, 120.5]}, {"atom": "As7", "bonds_angstrom": {"H249": 1.523, "As8": 2.447, "Al111": 2.59, "In15": 2.968}, "bond_angles_degrees": [91.5, 92.5, 100.1, 103.8, 109.5, 147.3]}, {"atom": "Ga16", "bonds_angstrom": {"As24": 2.406, "As6": 2.412, "As21": 2.441}, "bond_angles_degrees": [112.0, 117.3, 129.7]}], "end": [{"atom": "H248", "bonds_angstrom": {"H249": 0.756}}, {"atom": "H249", "bonds_angstrom": {"H248": 0.756}}, {"atom": "As8", "bonds_angstrom": {"As7": 2.511, "Ga14": 2.517, "In11": 2.602}, "bond_angles_degrees": [89.4, 104.2, 109.2]}, {"atom": "As7", "bonds_angstrom": {"As8": 2.511, "Al111": 2.513, "In15": 2.627, "Ga16": 2.641}, "bond_angles_degrees": [94.5, 94.6, 108.2, 109.5, 117.1, 131.3]}, {"atom": "Ga16", "bonds_angstrom": {"As24": 2.418, "As6": 2.442, "As21": 2.582, "As7": 2.641}, "bond_angles_degrees": [95.7, 97.2, 109.4, 114.2, 114.9, 124.0]}]}, "near_atoms_in_HSE06_angstrom": {"start": {"H249": [0.59, -0.02, -0.08], "H248": [2.17, 2.93, -2.0], "As7": [0.08, 0.91, -1.18], "Ga16": [1.2, -1.86, 1.05], "In15": [-2.31, 1.61, 0.43], "As24": [2.1, 0.01, 2.28], "H107": [-2.72, -1.51, -0.78], "As8": [1.7, 2.65, -0.61], "Al111": [1.02, 0.15, -3.47], "As23": [-0.7, 2.97, 1.98], "As6": [2.61, -2.5, -0.8], "As21": [-0.71, -3.02, 2.03], "In11": [3.67, 1.3, 0.63], "Ga32": [0.62, 1.48, 3.58], "O176": [-0.84, -0.14, -4.07], "O227": [1.04, -1.8, -3.74], "As20": [-3.82, -0.07, 1.96], "In31": [-2.32, -1.53, 3.53], "Ga14": [0.56, 4.6, 0.55], "O156": [2.91, 0.05, -3.68], "As3": [4.46, -0.81, -0.75], "O167": [0.97, 1.76, -4.16], "As39": [-0.73, -0.04, 4.97], "As4": [-4.6, 2.08, -0.61], "Al233": [0.25, 3.32, -4.27], "In27": [3.74, -1.6, 3.59], "Al118": [4.35, -0.97, -3.21], "Ga30": [0.69, -4.51, 3.5], "O241": [1.61, 4.4, -3.8], "Al173": [3.16, 0.83, -5.27], "Al147": [0.56, 5.84, -3.31], "Al182": [3.2, 4.1, -4.51], "O136": [3.72, 2.53, -5.24], "O183": [4.72, -0.04, -5.56], "As1": [4.78, 5.23, -1.01]}, "top, those over 0.1 Å from the start": {"H249": [0.0, 0.0, 0.0], "H248": [0.46, -0.07, 0.69], "As7": [0.11, 1.35, -1.38], "Ga16": [1.23, -1.96, 1.05], "In15": [-2.42, 1.74, 0.52], "As8": [1.83, 2.8, -0.9], "In11": [3.65, 1.3, 0.49], "Ga14": [0.69, 4.51, 0.52], "As3": [4.49, -0.77, -0.9], "O167": [1.17, 1.69, -4.42], "Al233": [0.35, 3.26, -4.3], "Al118": [4.39, -0.88, -3.5], "Al173": [2.94, 0.98, -5.18], "O183": [4.68, -0.05, -5.35]}, "end, those over 0.1 Å from the start": {"H249": [-1.44, 0.11, 1.71], "H248": [-0.69, 0.06, 1.78], "As7": [0.41, 0.67, -1.04], "Ga16": [1.11, -1.29, 0.58], "In15": [-1.68, 1.89, -0.01], "As24": [2.2, 0.13, 2.21], "As8": [1.85, 2.73, -1.05], "Al111": [0.96, 0.04, -3.41], "As23": [-0.59, 3.12, 1.99], "As6": [2.65, -2.41, -0.95], "As21": [-0.57, -2.84, 1.77], "In11": [3.58, 1.49, 0.45], "Ga32": [0.75, 1.61, 3.5], "O227": [0.98, -1.91, -3.72], "As20": [-4.11, 0.43, 1.36], "In31": [-1.94, -1.65, 3.63], "Ga14": [0.84, 4.45, 0.48], "O156": [2.77, -0.06, -3.67], "As3": [4.41, -0.66, -1.01], "O167": [1.09, 1.61, -4.36], "As39": [-0.63, 0.14, 4.96], "As4": [-4.22, 2.31, -0.3], "Al233": [0.3, 3.19, -4.26], "In27": [3.74, -1.5, 3.52], "Al118": [4.34, -0.94, -3.54], "Ga30": [0.73, -4.36, 3.34], "Al173": [2.82, 0.95, -5.14], "Al147": [0.56, 5.73, -3.27], "O183": [4.66, -0.13, -5.32]}}, "other_routes_in_r²SCAN": ["Its top lies 0.19 eV over the given one's, and in it As4–As20 also forms.", "Its top lies 0.16 eV over the given one's, and in it As8–As23 also forms."], "run_times": ["r²SCAN relaxation in our DFT code (247 atoms): 162 s on 16 vCPUs (AMD EPYC).", "r²SCAN single point with a search for lower states in our DFT code, 5 runs (246 to 248 atoms): 108 to 430 s each on 32 vCPUs (AMD EPYC, Intel Xeon).", "sketches of the reaction's routes from a model of springs: 3 s on 2 vCPUs (AMD EPYC).", "searches for saddles and their ends with a learned potential, and not DFT (248 atoms): 121 s on one shared H100.", "r²SCAN single point in our DFT code, 7 runs (248 atoms): 57 to 129 s each on 16 vCPUs (AMD EPYC, Intel Xeon).", "r²SCAN relaxation of a reaction's end in our DFT code, 15 runs (246 to 248 atoms): 122 to 650 s each on 16 vCPUs (AMD EPYC, Intel Xeon).", "search of the reaction's routes with the learned potential PET-MAD (248 atoms): 553 s on 16 vCPUs (Intel Xeon).", "r²SCAN elastic band in our DFT code, 3 runs (248 atoms): 864 to 2,363 s each on 32 vCPUs (AMD EPYC).", "HSE06 relaxation in our DFT code (247 atoms): 280 s on 32 vCPUs (AMD EPYC).", "HSE06 single point with a search for lower states in our DFT code, 2 runs (246 to 247 atoms): 49 to 54 s each on one H200.", "HSE06 relaxation of a reaction's end in our DFT code, 2 runs (248 atoms): 222 to 691 s each on 32 vCPUs (AMD EPYC, AMD EPYC 9755).", "HSE06 elastic band in our DFT code (248 atoms): 8,351 s on 60 vCPUs (Intel Xeon).", "HSE06 single point with a search for lower states in our DFT code, 3 runs (248 atoms): 751 to 1,321 s each on 60 vCPUs (Intel Xeon).", "HSE06 relaxation of a reaction's end in our DFT code (246 atoms): 35 s on one H200.", "HISS single point with a search for lower states in our DFT code, 3 runs (248 atoms): 1,408 to 1,754 s each on 60 vCPUs (Intel Xeon).", "HISS single point with a search for lower states in our DFT code, 2 runs (246 to 247 atoms): 68 to 81 s each on one H200.", "r²SCAN displacements of hydrogen in our DFT code, 3 runs (248 atoms): 645 to 1,591 s each on 16 vCPUs (Intel Xeon, Intel Xeon 6975P-C)."]}